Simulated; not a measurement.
{"formula": "Li7SbO6", "space_group": "R3", "property": "Pockels effect", "method": {"name": "r²SCAN perturbation theory for χ⁽²⁾, the Raman tensors, the Born charges and the vibrations at Γ, in a clamped cell at 0 K and at low optical frequency", "program": "The DFT code, with our own scripts for combining those by Veithen, Gonze and Ghosez's formula", "known_error": "In our tests on ten bulk crystals with gaps over 1.5 eV in r²SCAN, a main entry was typically 16% from the measured one and 0.6 to 1.3 times it, but three or four times off against films of AlN and GaN, and other entries were rougher."}, "notes": ["r is in Voigt's notation, with x along a and z along c. Symmetry gives the entries that aren't listed, and all change sign in the inverted crystal.", "Each largest value is over all polarisations of the light and directions of the field. The field's sense, which isn't given, is the one that makes r positive, and its parts' signs follow that.", "A field E changes the refractive index n by −n³rE/2.", "The values leave out spin–orbit coupling.", "The remaining notes are on the crystal's structure and ground state.", "A real form can lie above another if it is made at high pressure or temperature. DFT can also misrank two forms, as r²SCAN puts rutile above anatase, and hcp Co above bcc.", "The gap in r²SCAN is typically 20 to 30% too narrow, by our tests."], "structure": {"cell": {"a": 5.535, "c": 14.513}, "sites": [["Li", "3a", 0, 0, 0], ["Li", "9b", 0.0058, 0.3906, 0.4609], ["Li", "9b", 0.0161, 0.7322, 0.565], ["Sb", "3a", 0, 0, 0.3475], ["O", "9b", 0.0484, 0.6738, 0.0962], ["O", "9b", 0.0573, 0.3538, 0.9325]], "relaxed_in": "r²SCAN", "starting_structure": "a calculated one from the Materials Project"}, "values": {"largest_r_pm_per_V": 0.59, "largest_n3r_pm_per_V": 3.02, "largest_n3r_over_the_permittivity_along_the_field_pm_per_V": 0.31, "of_the_largest_r": {"light_polarised": "at θ = 75° from z and φ = −21° from x", "field": "at θ = 35° from z and φ = −118° from x", "electrons_part_pm_per_V": 0.0, "ions_part_pm_per_V": 0.59, "clamped_permittivity_along_the_field": 9.76, "vibrations_that_give_most": [{"frequency_cm-1": 191, "part_pm_per_V": 0.24, "kinetic_energy": "63% on O and 37% on Li"}, {"frequency_cm-1": 247, "part_pm_per_V": 0.24, "kinetic_energy": "62% on Li and 29% on O"}, {"frequency_cm-1": 700, "part_pm_per_V": -0.21, "kinetic_energy": "83% on O and 15% on Li"}]}, "of_the_largest_n3r_over_the_permittivity": {"light_polarised": "at θ = 72° from z and φ = −20° from x", "field": "at θ = 46° from z and φ = −119° from x", "refractive_index": 1.721, "r_pm_per_V": 0.58, "electrons_part_pm_per_V": -0.02, "ions_part_pm_per_V": 0.6, "clamped_permittivity_along_the_field": 9.42, "vibrations_that_give_most": [{"frequency_cm-1": 191, "part_pm_per_V": 0.31, "kinetic_energy": "63% on O and 37% on Li"}]}, "r_pm_per_V": {"r13": -0.49, "r33": -0.4, "r11": 0.28, "r41": -0.12, "r22": -0.1, "r51": 0.02}, "electrons_parts_pm_per_V": {"r13": -0.06, "r33": -0.26, "r11": -0.06, "r41": 0.0, "r22": 0.17, "r51": -0.06}, "ions_parts_pm_per_V": {"r13": -0.43, "r33": -0.14, "r11": 0.33, "r41": -0.12, "r22": -0.27, "r51": 0.08}, "refractive_indices_for_light_polarised": {"across c": 1.718, "along c": 1.746}}, "ground_state": {"method": "r²SCAN", "program": "dft", "energy_above_hull_meV_per_atom": 23, "magnetic_order": "none"}, "notes_on_the_results": {"notes": ["The electrons' response keeps r²SCAN's own gap, which is about 4.6 eV on its k-mesh, though a mesh can miss the band edges. The cell is clamped, as above its acoustic resonances, so the part that a piezoelectric strain adds is left out.", "The product n³r is largest for about the same light and field as r.", "The remaining notes are on the crystal's structure and ground state.", "Another structure of this formula, one from the Materials Project in space group P1, lies 17 meV per atom below the crystal."]}, "run_times": {"this_property": ["r²SCAN DFPT Raman tensors and χ⁽²⁾ with their ground state (14 atoms, 3×3×3 k-mesh, 4×4×4 k-mesh for the density and further k-points of its own for the field's response): 30 s on 16 vCPUs (AMD EPYC).", "r²SCAN DFPT Γ-point phonons, permittivity and Born charges with their ground state (14 atoms, 4×4×4 k-mesh, further k-points of its own for the field's response): 16 s on 16 vCPUs (AMD EPYC).", "Together these used 12 vCPU-minutes."]}}